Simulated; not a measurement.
{"formula": "NiGeP3", "space_group": "Cc", "property": "plasma frequency and Fermi velocity", "method": {"name": "r²SCAN", "program": "The DFT code and BoltzTraP2 26.3.1", "known_error": "In our tests on 28 metals, its plasma frequencies missed the measured ones by 13% in the median and were mostly too high, most of all in the magnets Fe and FeSn, at 1.7 and 2.6 times the measured."}, "notes": ["BoltzTraP2 interpolated the bands from 380 irreducible k-points. The sums over the Fermi surface are at 300 K, without spin–orbit coupling. The plasma frequency is Drude's, unscreened. All electrons are taken to have one mean free path λ, which isn't calculated. Correlations that make electrons heavier are left out."], "structure": {"cell": {"a": 5.28, "b": 10.638, "c": 6.133, "beta": 111.85}, "sites": [["Ni", "4a", 0, 0.0915, 0], ["Ge", "4a", 0.2243, 0.4352, 0.0814], ["P", "4a", 0.2156, 0.2622, 0.5476], ["P", "4a", 0.2358, 0.0702, 0.4056], ["P", "4a", 0.2644, 0.2325, 0.9191]], "relaxed_in": "r²SCAN", "starting_structure": "a calculated one from the Alexandria database"}, "values": {"plasma_frequency_eV": 3.72, "rms_fermi_velocity_1e5_m_per_s": 5.17, "resistivity_times_mean_free_path_1e-16_ohm_m2": 20.0, "lowest_plasma_frequency_eV": 2.87, "highest_plasma_frequency_eV": 4.32, "resistivity_times_mean_free_path_along_best_axis_1e-16_ohm_m2": 15.2, "resistivity_times_mean_free_path_along_worst_axis_1e-16_ohm_m2": 28.8}, "ground_state": {"method": "r²SCAN", "program": "dft", "energy_above_hull_meV_per_atom": 56, "magnetic_order": "none"}, "notes_on_the_results": {"notes": ["The plasma frequency is 4.32 eV normal to the bc plane, 3.81 along b and 2.87 along c, with a root mean square of 3.72. On their own k-mesh, these sums have 0.32 states per eV and atom at the Fermi level.", "The resistivity times λ is 15.2 × 10⁻¹⁶ Ω m² at 2° from the normal to the bc plane, 20.2 along b and 28.8 at 2° from c, with a harmonic mean of 20.0."]}, "run_times": {"this_property": ["r²SCAN single point with band energies, 3 runs (10 atoms, 288 k-points): from 13 s (bands at 144 k-points) to 23 s (bands at 380 k-points) on 16 vCPUs (AMD EPYC), summing to 55 s.", "BoltzTraP2, band interpolation and Boltzmann transport, 2 runs (10 atoms, 4 bands): 5 s (144 irreducible k-points) and 5 s (380 irreducible k-points) on 4 vCPUs (Intel Xeon).", "Together these used 15 vCPU-minutes."]}}